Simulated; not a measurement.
{"film": "Rh", "face": "Rh(111)", "precursor": "RhCl3", "co_reactants": ["(CH3)3CNH2"], "about": "A calculated cycle of thermal atomic layer deposition (ALD), in growth on one face of the film itself, so it says nothing of nucleation on another material. Its values are calculated, and use a measurement only where they say so. The precursor and the process may never have been tried, and volatility wasn't calculated. * marks an adsorbed species, (g) a gas and (s) a solid. Formulas show which atoms are joined, and no multiple bonds.", "caveat": "In rev-vdW-DF2's tests of this slab with Cl, CO and an adatom, a finer k-mesh than the energies' moved an energy of adsorption by up to 0.01 eV (0.6%), a wider cell (where the site was the same) by 0.04 eV (2.1%), and more held layers by 0.06 eV (3.0%), where the percentages are of those energies' mean size. The clean slab has no moment in rev-vdW-DF2, but r²SCAN+rVV10 has a magnetic state that is 3 meV an atom lower, which isn't used.", "series": ["Thermal ALD on Rh(111) with (CH3)3CNH2, in which the metal's precursor changes", "Thermal ALD on Rh(111) from RhCl3, in which the co-reactant changes", "Thermal ALD from RhCl3 and (CH3)3CNH2, in which the film or its face changes"], "conditions": "RhCl3 at 10 Pa for 2 s, then (CH3)3CNH2 at 100 Pa for 10 s, each followed by 5 s in vacuum. Single RhCl3 units are in equilibrium with larger molecules, which are taken to land as such units with no barrier.", "method": {"slab": "The slab was cut from the crystal at rev-vdW-DF2's lattice (a = 3.811 Å), and is 6.6 Å thick, with its lowest 50% of atoms held.", "dft": "Plane-wave PAW DFT in our DFT code. Each adsorbed fragment and each step was calculated alone on a slab about 11 to 14 Å wide. Learned potentials proposed poses and paths, and rev-vdW-DF2 gave the structures and the adsorbates' harmonic vibrations. r²SCAN+rVV10, optB88-vdW and RPBE are single points on those. optB88-vdW is close kin to rev-vdW-DF2, so their agreement shows little. RPBE has no dispersion, and can leave a molecule unbound on those structures, which acts as a false barrier to its landing, so its kinetics means little for bulky precursors.", "network": "The steps were listed by rule: the loss of each ligand, the scissions of small fragments, chosen transfers of H and of ligands, and the ways to volatile products. A step outside that list may be faster. A metal complex or silane that any of our cycles doses is taken only in the pose in which it lands, even where a step makes it on the face. Some have a form that is lower by 0.2 to about 2 eV, so such a step can be far too slow. A larger ligand breaks down only by the one or two routes that a rough search with the learned potential PET-MAD found easiest, and takes H in one order. That choice matters: for one Ru precursor, adding other cycles' carbon fragments cut the growth 7 to 600 times, and the precursor's own deposition thousands of times.", "rates": "Harmonic transition-state theory, on the adsorbates' own modes less a saddle's lowest, with those under 50 cm⁻¹ raised to that, and ideal gases with their full entropy. There's no tunnelling, and equivalent paths count once. Diffusion and a molecule's landing in its adsorbed state are assumed to have no barrier. An atom joins or leaves a solid, with no barrier, as a bare adatom. On a flat face a lone one usually lies well above the solid, so the last ligand may leave more easily at a real step or island. A metal atom can also do so with one of the face's O, as at a kink, and in a further run with one halogen. Either can give etching, which may or may not be real. Where DFT's layers of a compound film's own elements, or of Al or Zn, gather into islands, atoms also pass straight between those and the solids, which can speed etching as well as growth, though a step's values are a lone adatom's. Other atoms first have to leave theirs.", "simulation": "Our own mean-field rate equations, with 15 sites a nm² and nothing fitted to measurements, ran from the clean face for up to 100 cycles. Residues can go on building up for thousands, so even a growth that isn't marked as still changing may later fall, or stop. By-products never return, one with a metal, Si or B but no C or H leaves no faster than its vapour pressure in that functional allows (where it isn't also a reactant, and the calculated solids and 100 Pa of O2 can make it up; RPBE's is often many powers of ten above the others', and can give false etching), and the face keeps its structure. In a cycle, residues stay on top and block the face, and a solid that their chemical potentials favour is only noted. The precursor was also run by itself, on the steps that all its cycles on this face share, and once more with its metal's carbides, nitrides, oxides and phosphides free to grow and one atomic layer of the film within reach. Any carbon of its own can also become graphite, with no barrier, in a third such run, and in no other. In those three its own O, and its N except on a nitride, are crowded as its other fragments are. No other solid has a surface of its own, so the model can miss the growth of an oxide that ends a real window. The cycles ended sooner only where they repeated exactly, or were very slow to integrate. Any others are marked as still changing if their deposit varied by over 5% plus 0.005 atoms a nm² in the last 30, unless they swing. A swing's mean can depend on the time steps. Bare foreign adatoms that are under 1e-20 a site name no solid, unless the face also holds islands of them, or bare carbon chains.", "crowding": "A fragment's binding weakens as in DFT's layers of it, or of one with the same two or more atoms other than H, and steeply beyond the densest, which a small cell can make too sharp for a large ligand. Any other, and NH3, is raised by the layer's spreading pressure times its van der Waals footprint, and if it's volatile by at most its binding. Any attraction in DFT's layers is left out, unless single atoms gather into islands. A gas with a calculated vapour pressure counts as volatile above 1e-4 Pa, a sharp switch that can itself start or stop the growth. Only this cycle's own layers lend their curves, so another cycle on this face may crowd the same fragment differently. A molecule that may lie on top of the layer takes almost no room, so one that evaporates slowly can pile up past a layer. A metal complex's saddle is raised as its reactants are, and any other by the mean of its two sides. There are no hydrogen bonds between unlike species, so NH3 and H2O are hindered too much. In 5678 of our rev-vdW-DF2 calculations of a fragment or a saddle in a layer of another, made after this rule was chosen, the mean rise was 0.52 eV, and 0.80 eV by this rule, whose mean error was 0.50 eV (77% of the rises' mean size). 40% of those layers were of O, CO, Cl or F, and 75% on pure metals. A full layer can jam, since a step's products need their whole size in it, which can give a false lack of growth. Growth can be very sensitive to those sizes: making one residue 7% smaller cut one cycle's a hundredfold, and giving fragments that differ only in H their own sizes, in place of one, moved some onsets by over 200 K, in several functionals alike. The model also assumes that H crowds only H, that bare metal atoms crowd only each other, that a co-reactant's own O, N, halogen, Si, B, Al or Zn species crowd only each other (but for O beside a halide or oxide precursor), and that all the rest crowd each other. In DFT's layers those groups do crowd each other. The assumption stands in for a real layer's defects and for reactions on top of it, so the groups' amounts can add up to more than a real face holds. One further run has a single group. Where a layer was calculated in two cells, and its lone fragment binds more strongly in the wider one than in the narrower, that gain is left out, as is any smaller repulsion."}, "checks_against_measurements": ["This model missed our pass mark against published processes (70% of each outcome right, and temperatures within 50 K, better than guessing their median and 75% in order). So did an earlier version, whose cases guided its changes. It ran at its own doses, on flat faces, and is fitted to no case, but wasn't built blind to any. Growth counted, self-limited or not, at any temperature that the paper tried, unless one foreign solid stayed favoured. The figures are rev-vdW-DF2's. Its new cases are too few for a pass. Of 6 processes that grew the metal, it grew it in 3, but all of those are just old cases with one more dose. In 6 that grew an oxide or a nitride, it grew no metal, but nothing else either. For 7 precursors, its temperatures of decomposition were a mean 219 K from the published ones (42% of the absolute temperature; +162 K with its sign), or 120 K (23%; +40 K) if their carbon can become graphite, against 85 K for guessing their median. Many of the published ones are only upper bounds, and one is disputed. On the old cases, which are no test of the changes, it grew the metal in 19 of the 24 that did (RPBE in 4, and rev-vdW-DF2 in 2 if every adsorbate crowds every other), and wrongly in 3 of the 11 that didn't. It was off by 78 K (16%; +58 K) in 18 lowest reported temperatures of growth, against 47 K for guessing, and by 267 K (50%; +255 K) in 8 of decomposition, or 126 K (24%; +37 K) with graphite, against 86 K. Temperatures outside 50 to 650 °C count as those ends, and without graphite 9 of the 15 precursors didn't decompose below 650 °C. Most of the processes that grew the metal burn the ligands of Ru, Rh or Ir, and none confirms the model's growth from a chloride, or of a silicide or an aluminide.", "Against the tabulated enthalpies of 26 whole reactions of 12 precursors (halides, carbonyls and RuO₄), for each molecule of precursor, the mean absolute error was 1.57 eV (47% of the mean size) in rev-vdW-DF2, 1.59 (47%) in r²SCAN+rVV10, 1.94 (57%) in optB88-vdW and 1.76 (52%) in RPBE. Every one was too far uphill in every method, so the methods' spread doesn't show this error. VASP repeated three of them in all but RPBE, and was a further 0.05 to 0.36 eV uphill (2% to 13% of the error). In rev-vdW-DF2, 93 differences between them of over 0.3 eV (5.1 on average) were 15% off, and 95% had the right sign. So rev-vdW-DF2 missed our pass mark (0.5 eV and 15%). For 3 that burn two precursors' ligands, the mean absolute error was 5.53 eV (8.9% of the mean size) in rev-vdW-DF2, 4.46 (7.1%) in r²SCAN+rVV10, 5.67 (9.1%) in optB88-vdW and 4.88 (7.8%) in RPBE. So rev-vdW-DF2 missed our pass mark (the same).", "Against 15 barriers of small molecules on Ru, Rh, Ir and NiAl, derived from measurements (three are those of functionals that match molecular beams, one of them RPBE), the mean absolute error was 0.41 eV (46% of the mean size) in rev-vdW-DF2, 0.50 (55%) in r²SCAN+rVV10, 0.35 (39%) in optB88-vdW and 0.16 (18%) in RPBE. On average rev-vdW-DF2 put the 7 from the gas 0.56 eV (77%) too low, the 5 splittings on the surface 0.29 eV (31%) too low and the 3 recombinations 0.28 eV (22%) too high. In rev-vdW-DF2, 29 differences between them of over 0.2 eV (0.87 on average) were 58% off, and 86% had the right sign. So rev-vdW-DF2 missed our pass mark (0.2 eV and 25%, with differences under 50% off and 85% right in sign). RPBE met it. Trends between faces are barely tested. No measured case had a halogen, a precursor or a large ligand, or was on Mo or a silicide.", "Against 9 binding energies of H, O and small molecules on Ru, Rh and Ir, derived from measurements, the mean absolute error was 0.33 eV (29% of the mean size) in rev-vdW-DF2, 0.49 (43%) in r²SCAN+rVV10, 0.33 (29%) in optB88-vdW and 0.29 (25%) in RPBE. In rev-vdW-DF2, all of them were too strong. RPBE's error is mostly that of NH₃ and two alkanes, which it binds too weakly or not at all. In rev-vdW-DF2, 7 differences between them of over 0.2 eV (0.61 on average) were 25% off, and 100% had the right sign. So rev-vdW-DF2 missed our pass mark (0.2 eV and 25%, with differences under 50% off and 85% right in sign). Trends between faces are barely tested. No measured case had a halogen, a precursor or a large ligand, or was on Mo or a compound."], "this_network": {"fragments": 74, "steps": {"with a saddle": 106, "with no saddle on their lowest proposed path": 1, "with an estimated top": 3, "dropped, since a fragment of theirs falls apart by itself": 1, "left out for want of a value": 1}, "layers": 12, "left_out": ["NH3* + Cl* → NH2* + HCl*"]}, "how_steps_are_given": "Each functional's list is the reaction energy and the barrier (electronic, in eV), and log10 of the rate constant per second at 200, 300 and 400 °C. All are for the bare face, and count from reactants that lie apart, so crowding changes them. A rate is the constant times each reactant's coverage, and a landing's is for one site at its dose's pressure. The bonds and the prefactor are rev-vdW-DF2's, and the prefactor goes with the electronic barrier at 300 °C. The lists of fastest steps rank only scissions, chosen transfers and desorption, and not additions or most other reverse steps, which may be faster.", "cycle": {"simulation": "rev-vdW-DF2's at 225 °C", "outcome": "unlimited growth", "its last cycle's balance for each Rh atom, to two figures, without traces but with side reactions, which an endless supply of gas can make huge": "1.1 [RhCl3]2(g) → Rh(s) + 1.2 RhCl3(g) + 1.5 Cl2(g)", "doubt": "For its gases to leave at 225 °C, the model's crowding has to weaken their binding: Cl2's by at least 2.6 eV and RhCl3's by at least 3.0 eV. On a real face they may stay, or react in another way.", "route": "One closed route along that cycle's net flows, for one unit of Rh. Others run beside it, so its net reaction needn't be the balance. On balance this route takes up no (CH3)3CNH2.", "net": {"reaction": "1/2 [RhCl3]2(g) → Rh(s) + 3/2 Cl2(g)", "electronic energy, and free energy at 200, 300 and 400 °C with each gas at 1 bar, in eV": {"rev-vdW-DF2": [0.88, 0.34, 0.24, 0.14], "r²SCAN+rVV10": [1.26, 0.71, 0.61, 0.51], "optB88-vdW": [1.01, 0.47, 0.37, 0.27], "RPBE": [1.12, 0.58, 0.48, 0.37]}, "agreement": "The functionals agree on the sign at 300 °C, where they differ by up to 0.37 eV, or 87% of its mean size.", "by_other_methods": {"about": "Enthalpy at 298 K, partly from measurement. The gases and the solid's free atoms are in each method, in Gaussians, with rev-vdW-DF2's vibrations. The atoms condense by their elements' measured enthalpies of sublimation (CRC Handbook, 2000), and a compound forms from its elements in rev-vdW-DF2. It has no spin–orbit coupling, whose lowering of a heavy atom would put deposition further downhill. No rate or simulation uses it. Against the tabulated enthalpies of 12 reductions of gaseous halides and oxides by H₂, the mean absolute error was 0.46 eV (20% of the mean size) in ωB97M-V, 0.55 (23%) in ωB97M(2) and 0.35 (15%) in CCSD(T). So ωB97M-V missed our pass mark (0.5 eV and 15%). On the 26 reactions by which the slabs' methods were checked, the mean absolute error was 0.72 eV (21% of the mean size) in ωB97M-V, 0.85 (25%) in ωB97M(2) and 0.32 (9.4%) in CCSD(T). On the 3 that burn ligands, the mean absolute error was 1.68 eV (2.7% of the mean size) in ωB97M-V, 1.68 (2.7%) in ωB97M(2) and 0.32 (2.1%) in CCSD(T) (on the 1 that gave a value). No scored case had Rh or Ir.", "enthalpy_at_25_°C_eV": {"CCSD(T)": 0.45, "ωB97M-V": 0.31, "ωB97M(2)": 0.72}}}, "doses": [{"dose": "RhCl3", "sum": "1/2 [RhCl3]2(g) → Rh(s) + 3/2 Cl2(g)", "steps": [{"step": "[RhCl3]2(g) → 2 RhCl3*", "times": "1/2", "rev-vdW-DF2": [-7.93, 0.0, 3.6, 3.5, 3.3], "r²SCAN+rVV10": [-8.68, 0.0, 3.6, 3.5, 3.4], "optB88-vdW": [-7.87, 0.0, 3.6, 3.5, 3.3], "RPBE": [-4.94, 0.0, 2.7, 0.6, -0.9]}, {"step": "RhCl3* → RhCl2* + Cl*, with no saddle by assumption", "note": "Many starts of RhCl3* fell apart as they relaxed on the learned potential PET-MAD, so the simulation lets it split and rejoin with no saddle, beside any path that has one. DFT didn't test that.", "reaction_energy_eV": {"rev-vdW-DF2": -0.32, "r²SCAN+rVV10": -0.42, "optB88-vdW": -0.25, "RPBE": -0.26}}, {"step": "RhCl2* → RhCl* + Cl*", "rev-vdW-DF2": [0.17, 0.32, 9.2, 9.8, 10.2], "r²SCAN+rVV10": [0.16, 0.32, 9.2, 9.8, 10.2], "optB88-vdW": [0.18, 0.31, 9.3, 9.9, 10.3], "RPBE": [0.17, 0.29, 9.5, 10.1, 10.5], "bonds_at_the_saddle": "Rh–Cl 3.07 Å", "log10_prefactor": 12.6}, {"step": "RhCl* → Rh* + Cl*", "rev-vdW-DF2": [-0.02, 0.23, 10.1, 10.5, 10.8], "r²SCAN+rVV10": [-0.03, 0.24, 10.0, 10.4, 10.8], "optB88-vdW": [0.03, 0.26, 9.7, 10.2, 10.6], "RPBE": [0.07, 0.32, 9.2, 9.7, 10.2], "bonds_at_the_saddle": "Rh–Cl 2.86 Å", "log10_prefactor": 12.5}, {"step": "2 Cl* → Cl2(g)", "times": "3/2", "note": "No minimum was found for Cl2*, whose pieces stand for it.", "rev-vdW-DF2": [4.38, 4.38, -30.0, -22.0, -16.4], "r²SCAN+rVV10": [5.01, 5.01, -36.7, -27.6, -21.2], "optB88-vdW": [4.31, 4.31, -29.2, -21.4, -15.9], "RPBE": [3.31, 3.31, -18.7, -12.7, -8.5], "log10_prefactor": 16.4}, {"step": "Rh* → Rh(s)", "reaction_energy_eV": {"rev-vdW-DF2": -1.55, "r²SCAN+rVV10": -1.62, "optB88-vdW": -1.47, "RPBE": -1.36}}]}]}, "competing_reactions": {"fastest_steps_of_each_reactant_and_ligand": {"RhCl3*": [{"step": "RhCl3* → RhCl2* + Cl*, with no saddle by assumption", "values": "as above"}, {"step": "RhCl3* → RhCl2* + Cl*", "rev-vdW-DF2": [-0.32, 0.36, 7.6, 8.3, 8.8], "r²SCAN+rVV10": [-0.42, 0.28, 8.5, 9.1, 9.4], "optB88-vdW": [-0.25, 0.37, 7.6, 8.2, 8.7], "RPBE": [-0.26, 0.42, 7.0, 7.8, 8.4], "bonds_at_the_saddle": "Rh–Cl 2.40 Å", "log10_prefactor": 11.5}, {"step": "RhCl3* + H* → RhCl2* + HCl*", "note": "Its top isn't a converged saddle, but is held where a learned potential's was.", "rev-vdW-DF2": [1.2, 1.29, -0.1, 2.4, 4.1], "r²SCAN+rVV10": [1.31, 1.43, -1.6, 1.1, 3.1], "optB88-vdW": [1.18, 1.23, 0.6, 2.9, 4.6], "RPBE": [1.02, 1.02, 3.2, 5.1, 6.5], "log10_prefactor": 13.7}, {"step": "RhCl3* → RhCl3(g)", "rev-vdW-DF2": [4.92, 4.92, -34.0, -25.0, -18.8], "r²SCAN+rVV10": [5.32, 5.32, -38.2, -28.5, -21.7], "optB88-vdW": [4.88, 4.88, -33.6, -24.7, -18.5], "RPBE": [3.1, 3.1, -14.5, -9.0, -5.1], "log10_prefactor": 18.2}], "(CH3)3CNH2*": [{"step": "(CH3)3CNH2* → CH3C(CH2)(CH3)NH2* + H*", "rev-vdW-DF2": [-0.02, 0.64, 6.9, 7.9, 8.6], "r²SCAN+rVV10": [-0.12, 0.6, 7.3, 8.2, 8.9], "optB88-vdW": [0.07, 0.75, 5.7, 6.9, 7.7], "RPBE": [0.28, 0.92, 4.0, 5.5, 6.5], "bonds_at_the_saddle": "C–H 1.52 Å", "log10_prefactor": 13.5}, {"step": "(CH3)3CNH2* → (CH3)3CNH2(g)", "rev-vdW-DF2": [1.44, 1.44, 2.5, 5.0, 6.7], "r²SCAN+rVV10": [1.67, 1.67, 0.0, 3.0, 5.0], "optB88-vdW": [1.51, 1.51, 1.7, 4.4, 6.2], "RPBE": [0.32, 0.32, 13.0, 13.1, 13.1], "log10_prefactor": 17.6}]}, "the_precursor_alone": {"about": "One dose and purge of the precursor on the clean face at 400 °C, in rev-vdW-DF2's simulation.", "gases_given_off_less_taken_up_per_nm2": {"Cl2(g)": 120, "[RhCl3]2(g)": -34, "RhCl3(g)": -18, "Cl(g)": 0.0066}, "left_on_each_nm2": {"Cl*": 7.1}, "doubt": "For its gases to leave at 400 °C, the model's crowding has to weaken their binding: Cl2's by at least 2.1 eV. On a real face they may stay, or react in another way.", "one_of_its_routes": "[RhCl3]2(g) → 2 Rh(s) + 3 Cl2(g)", "steps": [{"step": "[RhCl3]2(g) → 2 RhCl3*", "values": "as above"}, {"step": "RhCl3* → RhCl2* + Cl*, with no saddle by assumption", "times": "2", "values": "as above"}, {"step": "RhCl2* → RhCl* + Cl*", "times": "2", "values": "as above"}, {"step": "RhCl* → Rh* + Cl*", "times": "2", "values": "as above"}, {"step": "2 Cl* → Cl2(g)", "times": "3", "values": "as above"}, {"step": "Rh* → Rh(s)", "times": "2", "values": "as above"}]}, "by_thermodynamics": {"about": "Each reactant's most favourable overall reaction by itself or with the film, whatever its rate, among the calculated solids and this network's gases, by rev-vdW-DF2's free energy at 300 °C.", "RhCl3": "none", "(CH3)3CNH2": {"reaction": "(CH3)3CNH2(g) → 5/4 C(s) + 1/2 N2(g) + 11/4 CH4(g)", "electronic energy, and free energy at 200, 300 and 400 °C with each gas at 1 bar, in eV": {"rev-vdW-DF2": [-0.53, -2.19, -2.48, -2.77], "r²SCAN+rVV10": [-0.49, -2.15, -2.44, -2.73], "optB88-vdW": [-0.62, -2.29, -2.58, -2.87], "RPBE": [-0.92, -2.58, -2.88, -3.17]}, "agreement": "The functionals agree on the sign at 300 °C, where they differ by up to 0.44 eV, or 17% of its mean size."}}, "decomposition_in_the_gas": {"method": "Single points in Gaussian bases in our DFT code, on PBE0-D3(BJ) structures, for the single steps that a search with the learned potential OrbMol-v2 found likeliest. Saddles have transition-state theory's rates, and bonds that break without one a ceiling, from rejoining at every collision. The rates are for 10 Pa of the vapour in 100 Pa of N2, and are forward ones alone, so less is lost where the products rejoin. Surfaces, chains and routes of several steps aren't counted, and can be far faster. Against 5 measured rates of silanes' and aluminium alkyls' eliminations at high pressure, the rates were off by a mean factor of 18.1 in ωB97M-V, 19.8 in PBE0-D3(BJ) and 86.0 in r²SCAN-D4. As free-energy barriers, in ωB97M-V, 8 differences between them of over 0.2 eV (0.68 on average) were 29% off, and 100% had the right sign. So ωB97M-V missed our pass mark (tenfold, with differences under 50% off and 85% right in sign). No transition metal's rate was checked, nor the slowing at low pressure. These rates aren't in the simulation.", "RhCl3": {"fastest_at_400_°C": "RhCl3 → RhCl2 + Cl", "doubts": ["These are the rates of the route through single RhCl3 alone, and neither the vapour's rate nor a ceiling on it: at 300 °C it's mostly oligomers, which may decompose far faster by themselves.", "Some of these results are doubtful; see the notes after them."], "log10 of the calculated channels' forward rate per second at 200, 300 and 400 °C": {"ωB97M-V": [-12.2, -7.0, -3.5], "PBE0-D3(BJ)": [-12.3, -7.2, -3.6], "r²SCAN-D4": [-15.4, -9.7, -5.8], "ωB97M(2)": [-15.4, -9.7, -5.7], "CCSD(T)": [-13.5, -8.1, -4.4]}, "notes_on_the_results": {"doubts": ["The splitting of Rh2Cl6 isn't counted as decomposition. In ωB97M-V, under 0.1% of the formula units in 10 Pa are single RhCl3 at 100 °C, and 17.1% at 400 °C. The total lacks their reactions with each other, and the oligomers' own channels.", "The fastest channel, RhCl3 → RhCl2 + Cl, needs a change of spin, so its real rate may be lower by many powers of ten."]}}, "(CH3)3CNH2": {"fastest_at_400_°C": "(CH3)3CNH2 → CH3C(CH3)NH2 + CH3", "log10 of a ceiling on the calculated channels' forward rate per second at 200, 300 and 400 °C": {"ωB97M-V": [-17.9, -11.6, -7.0], "PBE0-D3(BJ)": [-16.1, -9.9, -5.6], "r²SCAN-D4": [-13.8, -7.9, -3.9], "ωB97M(2)": [-18.6, -12.3, -7.6], "CCSD(T)": [-18.3, -11.8, -7.1]}}}}, "simulated_growth": {"about": "Simulated every 25 °C. Growth is the metal's atoms a nm² in the last cycle, and counts from 0.15. It's unlimited, as in chemical vapour deposition, if it's over 30 or if a dose of the precursor by itself still deposits over a quarter as much after 200 to 1,900 s of it, on the shared steps, which lack any traps or routes that this cycle's add. That deposit may then still be changing, by tenfold or more. What one reactant deposits otherwise is named at about that share, and etching is a net loss of the metal. Such rates assume an endless supply of gas. Self-limited growth needn't be saturated, since the cycle may clear the residues that stop a reactant by itself. A window is where growth is self-limited, the metal's share of the deposit is within 9 at.% of the film's, the precursor doesn't go on depositing with its residues, and no foreign solid is named. One is named only if it's favoured at the end of every dose (in unlimited growth, of the precursor's), among the elements and the incomplete set of compounds, nearly all binary, that were calculated. The face also has to hold over one atom a nm² of each of its foreign elements, even if only in whole ligands, so a solid may be favoured within a window too. Of several, the one that gains most for each of its atoms is named, though another may be more stable. All four functionals put every checked deposition from a halide, a carbonyl or RuO4 too far uphill, by about half of its enthalpy's mean size, so a lack of growth, or etching, may be false even where they agree.", "doubt": "In rev-vdW-DF2, if it is as volatile as RhI3, RhCl3's dose is over 10,000 times its vapour pressure at 50 to 575 °C, so it would probably just condense there. The model doesn't let it, so any growth there may be false.", "rev-vdW-DF2": {"outcomes": {"50 to 200 °C": "no growth of Rh", "225 to 350 °C": "unlimited growth", "375 to 650 °C": "unlimited growth, with solid C favoured"}, "°C": [100, 150, 200, 250, 300, 350, 400], "Rh in a cycle": [0, 0, 0.037, 0.49, 3.1, 11, 28], "Rh from the precursor alone": [0, 0, 0.014, 0.25, 1.9, 11, 83], "still_changing_in_the_last_cycle": "400 to 450 °C", "at_200_°C_where_the_cycles_give_no_growth": {"left_on_each_nm2": {"RhCl3*": 3.2, "Cl*": 0.17}, "most_limiting_step": "RhCl* → Rh* + Cl*, in the dose and purge of (CH3)3CNH2. Its barrier on the bare face is 0.23 eV. Made ten times faster both ways, it raises the growth a few cycles later from 0.037 to 0.076, the most of 5 tried that pile up no residue. Over the last 20 of 200 more cycles the mean growth is 0.076 with that haste, and 0.037 without. It makes a bare adatom, which real growth may not need."}}, "r²SCAN+rVV10": {"outcomes": {"50 to 250 °C": "no growth of Rh", "275 to 400 °C": "unlimited growth", "425 to 650 °C": "unlimited growth, with solid C favoured"}, "°C": [100, 150, 200, 250, 300, 350, 400], "Rh in a cycle": [0, 0, 0, 0.03, 0.68, 2.3, 4.3], "Rh from the precursor alone": [0, 0, 0, 0.013, 0.33, 1.6, 4.5], "still_changing_in_the_last_cycle": "450 to 500 °C", "at_250_°C_where_the_cycles_give_no_growth": {"left_on_each_nm2": {"RhCl3*": 3.0, "Cl*": 0.57}, "most_limiting_step": "RhCl* → Rh* + Cl*, in the dose and purge of (CH3)3CNH2. Its barrier on the bare face is 0.24 eV. Made ten times faster both ways, it raises the growth a few cycles later from 0.03 to 0.082, the most of 3 tried that pile up no residue. Over the last 20 of 200 more cycles the mean growth is 0.082 with that haste, and 0.03 without. It makes a bare adatom, which real growth may not need."}}, "optB88-vdW": {"outcomes": {"50 to 225 °C": "no growth of Rh", "250 to 350 °C": "unlimited growth", "375 to 650 °C": "unlimited growth, with solid C favoured"}, "°C": [100, 150, 200, 250, 300, 350, 400], "Rh in a cycle": [0, 0, 0.021, 0.35, 2.3, 8.1, 22], "Rh from the precursor alone": [0, 0, 0.0075, 0.18, 1.3, 8.2, 54], "still_changing_in_the_last_cycle": "425 to 450 °C", "at_225_°C_where_the_cycles_give_no_growth": {"left_on_each_nm2": {"RhCl3*": 3.0, "Cl*": 0.39}, "most_limiting_step": "RhCl* → Rh* + Cl*, in the dose and purge of (CH3)3CNH2. Its barrier on the bare face is 0.26 eV. Made ten times faster both ways, it raises the growth a few cycles later from 0.11 to 0.24, the most of 4 tried that pile up no residue. Over the last 20 of 200 more cycles the mean growth is 0.24 with that haste, and 0.11 without. It makes a bare adatom, which real growth may not need."}}, "RPBE": {"outcomes": {"50 to 125 °C": "no growth of Rh", "150 to 500 °C": "unlimited growth", "525 to 650 °C": "unlimited growth, with solid C favoured"}, "°C": [100, 150, 200, 250, 300, 350, 400], "Rh in a cycle": [0.0098, 0.83, 2.0, 5.4, 40, 230, 960], "Rh from the precursor alone": [0.0055, 0.41, 2.0, 5.4, 40, 230, 960], "at_125_°C_where_the_cycles_give_no_growth": {"left_on_each_nm2": {"Cl*": 2.7, "RhCl3*": 1.8}, "most_limiting_step": "2 Cl* → Cl2(g), in the dose and purge of RhCl3. Its barrier on the bare face is 3.31 eV. Made ten times faster both ways, it raises the growth a few cycles later from 0.14 to 0.34, the most of 4 tried that pile up no residue. Over the last 20 of 200 more cycles the mean growth is 0.34 with that haste, and 0.14 without."}}, "rev-vdW-DF2, if every adsorbate crowds every other": {"50 to 200 °C": "no growth of Rh", "225 to 400 °C": "unlimited growth", "425 to 650 °C": "unlimited growth, with solid C favoured"}, "rev-vdW-DF2, if a metal atom can join or leave the film with one halogen, as at a kink": {"50 to 200 °C": "no growth of Rh", "225 to 350 °C": "unlimited growth", "375 to 650 °C": "unlimited growth, with solid C favoured"}}, "one_simulated_cycle": {"about": "Cycle 45 of rev-vdW-DF2's simulation at 225 °C, on each nm². Only the largest amounts are given.", "doses": [{"dose": "RhCl3", "gases_given_off_less_taken_up": {"Cl2(g)": 0.25, "[RhCl3]2(g)": -0.18, "RhCl3(g)": 0.15}, "left_after_its_purge": {"RhCl3*": 3.1, "Cl*": 0.26}}, {"dose": "(CH3)3CNH2", "gases_given_off_less_taken_up": {"RhCl3(g)": 0.052}, "left_after_its_purge": {"RhCl3*": 3.0, "Cl*": 0.53}}]}, "simulated_window_up_to_400_°C": {"rev-vdW-DF2": "none", "r²SCAN+rVV10": "none", "optB88-vdW": "none", "RPBE": "none", "agreement": "No functional has one.", "rev-vdW-DF2, if every adsorbate crowds every other": "none", "rev-vdW-DF2, if the steps whose tops weren't found have no barrier": "none", "rev-vdW-DF2, if a metal atom can join or leave the film with one halogen, as at a kink": "none"}}